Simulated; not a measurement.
{"formula": "Ca4CdTe5", "space_group": "R-3m", "property": "electric field gradients and quadrupole couplings", "method": {"name": "r²SCAN+rVV10", "program": "dft", "known_error": "In our tests on 74 crystals, 83 quadrupole couplings of various elements lay typically 10% from the measured ones, and within 25% four times in five, though small ones can be far off."}, "notes": ["The gradients are for atoms at rest. Vzz is the tensor's principal value of largest size. A coupling is the size of eQVzz/h, for the isotope's tabulated quadrupole moment Q (Stone, IAEA, INDC(NDS)-0833, 2021). A site's number counts its element's sites in the structure's order.", "Spin–orbit coupling is left out, which can move the gradients at and beside Te. In our tests it moved some heavy elements' by next to nothing, and Bi's in Bi₂Se₃ by over half.", "The remaining notes are on the crystal's structure and ground state.", "The gap in r²SCAN+rVV10 is typically 20 to 30% too narrow, by our tests.", "With spin–orbit coupling a gap in r²SCAN+rVV10 is usually too narrow, so it needn't be nearer the real one than the gap without."], "values": {"sites": {"Ca1": {"Vzz_1e21_V_per_m2": -0.076, "asymmetry": 0.0, "Vzz_axis": "along c", "isotope": "43Ca", "quadrupole_coupling_size_MHz": 0.075, "highest_NQR_line_MHz": 0.016}, "Ca2": {"Vzz_1e21_V_per_m2": 0.026, "asymmetry": 0.0, "Vzz_axis": "along c", "isotope": "43Ca", "quadrupole_coupling_size_MHz": 0.026, "highest_NQR_line_MHz": 0.006}, "Cd": {"Vzz_1e21_V_per_m2": 0.95, "asymmetry": 0.0}, "Te1": {"Vzz_1e21_V_per_m2": 1.05, "asymmetry": 0.0}, "Te2": {"Vzz_1e21_V_per_m2": 1.17, "asymmetry": 0.0}, "Te3": {"Vzz_1e21_V_per_m2": -5.02, "asymmetry": 0.0}}}, "structure": {"cell": {"a": 4.451, "c": 54.431}, "sites": [["Ca", "6c", 0, 0, 0.2006], ["Ca", "6c", 0, 0, 0.3984], ["Cd", "3a", 0, 0, 0], ["Te", "3b", 0, 0, 0.5], ["Te", "6c", 0, 0, 0.0989], ["Te", "6c", 0, 0, 0.3027]], "relaxed_in": "r²SCAN+rVV10", "starting_structure": "a calculated one from the Alexandria database"}, "ground_state": {"method": "r²SCAN+rVV10", "program": "dft", "energy_above_hull_meV_per_atom": 43, "magnetic_order": "none"}, "run_times": {"this_property": ["r²SCAN+rVV10 single point with electric field gradients (10 atoms, 169 k-points): 26 s on 4 vCPUs (Intel Xeon)."]}}